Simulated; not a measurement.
{"formula": "Cs2LaGdO4", "space_group": "P-3m1", "property": "magnetic ground state among collinear orders", "method": {"name": "r²SCAN", "program": "dft", "known_error": "On compounds whose moments are Gd's in our tests, it told rightly whether a magnet has a net moment or is an antiferromagnet in 74 of 88, and gave a net moment to 14 of the 68 antiferromagnets. Its competing phases and elements may have used any of our builds. Put on one zero, their energies agreed within 0.13 meV per atom in nine of ten, but about one magnetic run in fifty ended in another state."}, "notes": ["The moments are spins alone, and a site's is that within a sphere whose radius is about 0.4 of its atom's shortest bond.", "The gap in r²SCAN is typically 20 to 30% too narrow, by our tests.", "The nearest spins form triangles, whose three spins can't all be opposed. So a non-collinear order, which this search leaves out, may be lower."], "caution": "Some of these results are doubtful; see the notes after them.", "structure": {"cell": {"a": 3.678, "c": 13.742}, "sites": [["Cs", "2d", "1/3", "2/3", 0.2538], ["La", "1a", 0, 0, 0], ["Gd", "1b", 0, 0, 0.5], ["O", "2d", "1/3", "2/3", 0.5808], ["O", "2d", "1/3", "2/3", 0.9114]], "relaxed_in": "r²SCAN", "starting_structure": "a calculated one from the Open Quantum Materials Database"}, "values": {"magnetic_order": "antiferromagnetic", "kind_of_order_is_decided_in_this_method": true, "net_moment_μB_per_formula_unit": 0.0, "site_moments_μB": {"Gd": [6.89, -6.89]}, "list_of_orders": [{"order": "the ground state's order (spins opposed in 2/3 of the Gd–Gd pairs at 3.68 Å, 2/3 at 6.37 Å and all at 13.74 Å)", "energy_meV_per_magnetic_atom": -3.4}, {"order": "spins opposed in 2/3 of the Gd–Gd pairs at 3.68 Å, 2/3 at 6.37 Å and none at 13.74 Å", "energy_meV_per_magnetic_atom": -3.4}, {"order": "spins opposed in 2/3 of the Gd–Gd pairs at 3.68 Å, 1/3 at 6.37 Å and none at 13.74 Å", "energy_meV_per_magnetic_atom": -3.4}, {"order": "spins opposed in 1/3 of the Gd–Gd pairs at 3.68 Å, 2/3 at 6.37 Å and none at 13.74 Å", "energy_meV_per_magnetic_atom": -1.7}, {"order": "parallel spins", "energy_meV_per_magnetic_atom": 0}]}, "ground_state": {"method": "r²SCAN", "program": "dft", "energy_above_hull_meV_per_atom": 16}, "notes_on_the_results": {"notes": ["By their coarse meshes of k-points, the list's energies can be several meV off.", "Spins are opposed in 2/3 of the Gd–Gd pairs at 3.68 Å. The spins form alternating (011) layers, 3.1 Å apart.", "This is the lowest state found from six collinear starts. The list's distances and energies, per Gd, are from rougher runs with fewer k-points, on the structure relaxed from parallel spins. With the full k-points, and relaxed only where that promised a gain, this state lies 3.4 meV per Gd below parallel spins. Relaxing this order promised next to no gain, so its structure is the one to which the parallel start relaxed. The list leaves out further states, from 0.0 up."]}}